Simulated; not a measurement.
{"formula": "FeSiP6", "space_group": "C2/m", "property": "band gap", "method": {"name": "HSE06, without phonons or spin–orbit coupling, but for the values that name the coupling", "program": "dft", "known_error": "In our tests on eight compounds of Cr, Fe, Co or Ni without moments, HSE06's gap was always wider than the measured one, by 0.5 to 2.3 eV, about as much as it lay above plain r²SCAN's."}, "notes": ["If this gap lies between the filled and the empty d levels of Fe, HSE06 may overstate it, since in pyrite it sets such levels over 1 eV farther apart than GW does (Zhang and Jiang, 2021, Front. Chem. 9, 747972).", "The change that spin–orbit coupling makes to the gap is from HSE06 made self-consistent with it.", "Coordinates of k are in the reciprocal axes of the conventional cell.", "The remaining notes are on the crystal's structure and ground state.", "r²SCAN puts the magnetic metals Cr, Fe and Co too low in energy beside many of their compounds, so one that has been made can seem unstable, most of all where that element is among its competing phases."], "values": {"band_gap_eV": 0.2, "gap_type": "indirect", "valence_top_at": "zone-boundary point k = (0, 0, 0.5)", "conduction_bottom_at": "zone-boundary point k = (0, 1, 0)", "least_direct_gap_eV": 0.56, "least_direct_gap_at": "zone-boundary point k = (0, 0, 0.5)", "band_gap_with_spin_orbit_eV": 0.21, "least_direct_gap_with_spin_orbit_eV": 0.56}, "structure": {"cell": {"a": 11.136, "b": 7.909, "c": 7.878, "beta": 134.86}, "sites": [["Fe", "4e", 0.25, 0.25, 0], ["Si", "4f", 0.25, 0.25, 0.5], ["P", "4i", 0.1382, 0, 0.2712], ["P", "4i", 0.1575, 0, 0.0121], ["P", "8j", 0.0152, 0.3598, 0.8692], ["P", "8j", 0.1385, 0.1474, 0.6524]], "relaxed_in": "r²SCAN", "starting_structure": "a calculated one from the Alexandria database"}, "ground_state": {"method": "r²SCAN", "program": "dft", "energy_above_hull_meV_per_atom": 53, "band_gap_eV": 0.0, "magnetic_order": "none"}, "run_times": {"this_property": ["HSE06 single point with band energies, 6 runs (16 atoms): from 18 s (3×3×3 k-mesh, bands at 5 k-points) to 67 s (4×4×4 k-mesh, bands at 5 k-points) on 16 vCPUs (AMD EPYC), summing to 3.4 min.", "r²SCAN+SOC single point with band energies (16 atoms, 105 k-points, with a search for the band edges over many further k-points): 23 s on 16 vCPUs (AMD EPYC).", "HSE06+SOC single point with band energies, 2 runs (16 atoms, 45 k-points): 3.6 min (bands at 5 k-points) and 3.9 min (bands at 2 k-points) on 16 vCPUs (AMD EPYC).", "Together these used 3.0 vCPU-hours."]}}